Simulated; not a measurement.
{"formula": "MgPdZn4", "space_group": "F-43m", "property": "relaxed structure and formation energy", "method": {"name": "r²SCAN", "program": "dft", "known_error": "On alloys and other crystals with few anions or none in our tests, it missed measured formation enthalpies by 0.05 eV per atom and volumes by 1.5% on average. Its competing phases and elements may have used any of our builds. Put on one zero, their energies agreed within 0.13 meV per atom in nine of ten, but about one magnetic run in fifty ended in another state."}, "notes": ["A learned potential took the relaxation's first steps, and DFT finished it. No distortion of lower symmetry was looked for, except any that an order of spins or orbitals brings, so the crystal may be unstable against one.", "The hull is built from a list of measured and predicted phases of these elements, in the same method. Most of those were relaxed by a learned potential and then loosely by DFT, which in a few left the potential's cell as it was.", "In our tests the cohesive energies of 22 transition metals missed by 0.4 eV per atom on average, and a compound carries its elements' errors in proportion.", "The states at the Fermi level are averaged over about 0.1 eV.", "The formation energy is relative to hcp Mg, fcc Pd (ferromagnetic in r²SCAN, unlike the real metal; the moments lower that metal by about 10 meV per Pd atom) and hcp Zn.", "Our list of phases has no other structure of this formula, so none was compared."], "structure": {"cell": {"a": 7.033}, "sites": [["Mg", "4a", 0, 0, 0], ["Pd", "4c", 0.25, 0.25, 0.25], ["Zn", "16e", 0.6244, 0.6244, 0.6244]], "relaxed_in": "r²SCAN", "before_relaxation": {"source": "a calculated one from the Alexandria database", "space_group": "F-43m", "cell": {"a": 7.126}, "sites": [["Mg", "4a", 0, 0, 0], ["Pd", "4c", 0.25, 0.25, 0.25], ["Zn", "16e", 0.6244, 0.6244, 0.6244]]}}, "values": {"formation_energy_eV_per_atom": -0.316, "energy_above_hull_meV_per_atom": 27, "cohesive_energy_eV_per_atom": 2.27, "band_gap_eV": 0.0, "states_at_fermi_level_per_eV_per_atom": 0.18, "unenhanced_sommerfeld_coefficient_mJ_per_K2_per_mol_of_atoms": 0.42, "density_g_per_cm3": 7.49, "volume_Å3_per_atom": 14.49, "magnetic_order": "none", "dimensions_of_bonding": 3, "is_polar": false, "nearest_neighbours_Å": {"Zn–Zn": 2.48, "Pd–Zn": 2.91, "Mg–Zn": 2.92}, "neighbours": {"Mg": "12 Zn at 2.92 Å and 4 Pd at 3.05 Å", "Pd": "12 Zn at 2.91 Å and 4 Mg at 3.05 Å", "Zn": "6 Zn (3 at 2.48 and 3 at 2.50 Å), 3 Pd at 2.91 Å and 3 Mg at 2.92 Å [icosahedron]"}, "lowest_mixture_of_other_formulas": [{"formula": "Mg2PdZn3", "space_group": "R-3m", "share_of_atoms": 0.5, "formation_energy_eV_per_atom": -0.409, "structure_is_from": "Alexandria"}, {"formula": "Pd2Zn11", "space_group": "I-43m", "share_of_atoms": 0.433, "formation_energy_eV_per_atom": -0.261, "structure_is_by_analogy": true}, {"formula": "PdZn3", "space_group": "I4/mmm", "share_of_atoms": 0.067, "formation_energy_eV_per_atom": -0.376, "structure_is_from": "the Materials Project"}], "energy_above_that_mixture_meV_per_atom": 27}, "notes_on_the_results": {"notes": ["No lower state came from starting with parallel spins.", "Its electrons could fill whole bands, but these overlap the next by at least 1.07 eV."]}, "run_times": {"relaxation_and_ground_state": ["The learned potential PET-MAD, first guess at the structure, which DFT may not use (6 atoms): 13 s on 4 vCPUs (Intel Xeon).", "r²SCAN single point, 5 runs (6 atoms): from 6 s (7×7×7 k-mesh, light settings) to 9 s (1,024 k-points) on 4 vCPUs (AMD EPYC), summing to 39 s.", "r²SCAN relaxation (6 atoms, 432 k-points, 5 steps): 10 s on 4 vCPUs (AMD EPYC).", "r²SCAN single point with band energies (6 atoms, 8×8×8 k-mesh, bands at 96 k-points): 10 s on 4 vCPUs (AMD EPYC).", "Together these used 4.8 vCPU-minutes."]}}